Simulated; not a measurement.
{"step": "BHBr* → BBr* + H*", "face": "Mo(321)", "about": "Part of a network of reactions for the thermal atomic layer deposition of Mo on itself. The slab was cut from the crystal at rev-vdW-DF2's lattice (a = 3.149 Å), and is 8.2 Å thick, with its lowest 45% of atoms held. It has narrow (110) terraces, between close-packed steps. In rev-vdW-DF2's tests of this slab with Cl, CO and an adatom, a finer k-mesh than the energies' moved an energy of adsorption by up to 0.02 eV (0.9%), a wider cell (where the site was the same) by 0.010 eV (0.5%), and more held layers by 0.007 eV (0.4%), where the percentages are of those energies' mean size.", "method": "Plane-wave PAW DFT in our DFT code. rev-vdW-DF2 made the structures and vibrations, from starts that learned potentials proposed, and r²SCAN+rVV10, optB88-vdW and RPBE are single points on those structures. optB88-vdW is close kin to rev-vdW-DF2, so their agreement shows little, and RPBE has no dispersion, so it binds large fragments too weakly. A star marks what is adsorbed. Each fragment is alone in its cell on a clean face, where a film that grows is crowded and rough. Energies are electronic, with no zero-point energy unless they say so. The slab is Mo66, with its lowest 30 atoms held, in a cell of 1.11 nm² by 25 Å, with a dipole correction. Its k-mesh is 2×2 shifted for structures and 3×3 for energies, which are extrapolated from a Gaussian smearing of 0.2 eV. Each energy had a search for lower electronic states. rev-vdW-DF2's also tested for a magnet, and the other methods have spin only where it found one. Wavenumbers are with the slab held still, so by the reduced mass the stretch of a bond to one of its atoms is too low, by up to about half where that atom is much the lighter. Reactants and products are each at their lowest found, and apart, from runs that aren't among those timed here. Atoms count as bonded within 1.22 times the sum of their covalent radii plus 0.1 Å, and hollows of different stacking aren't told apart.", "search": "The learned potential PET-MAD began 18 scans and 40 guesses with the bonds half made, and refined the lowest, which it also tried at 24 other places. Another learned potential climbed from 32 copies of the lowest tops. DFT tried 3 of the lowest paths, and a lower one may exist. Moves between sites and conformers are taken to be faster than the step. One calculator jumped between all these structures, which is the likely cause of any warning on its trajectory's energy.", "known_errors": ["Against 15 barriers of small molecules on Ru, Rh, Ir and NiAl, derived from measurements (three are those of functionals that match molecular beams, one of them RPBE), the mean absolute error was 0.41 eV (46% of the mean size) in rev-vdW-DF2, 0.50 (55%) in r²SCAN+rVV10, 0.35 (39%) in optB88-vdW and 0.16 (18%) in RPBE. On average rev-vdW-DF2 put the 7 from the gas 0.56 eV (77%) too low, the 5 splittings on the surface 0.29 eV (31%) too low and the 3 recombinations 0.28 eV (22%) too high. In rev-vdW-DF2, 29 differences between them of over 0.2 eV (0.87 on average) were 58% off, and 86% had the right sign. So rev-vdW-DF2 missed our pass mark (0.2 eV and 25%, with differences under 50% off and 85% right in sign). RPBE met it. Trends between faces are barely tested. No measured case had a halogen, a precursor or a large ligand, or was on Mo or a silicide.", "A random 162 steps were searched again on PET-MAD alone, about three times as hard and from another seed. In rev-vdW-DF2 its top was over 0.1 eV lower (about 14% of a typical barrier) in 24, and that much higher in 11. Only 10 of the lower ones were converged saddles that lead to the products, and those were at most 0.5 eV lower.", "As a test of the program alone, VASP made r²SCAN+rVV10 single points on the same structures for 1099 steps of smaller fragments without spin. Its barriers differed from our DFT code's by a mean 0.004 eV (0.6% of their mean size), and by at most 0.03."], "outcome": "The top is a saddle that was converged on DFT's forces, with a negative curvature along its mode. DFT relaxations from its two sides gave the structures before and after it. Those could stop at 0.05 eV/Å, so either may be a shelf and no true minimum.", "top_above_the_reactants_eV": {"r²SCAN+rVV10": 0.35, "optB88-vdW": 0.42, "RPBE": 0.27}, "reaction_energy_eV": {"rev-vdW-DF2": -0.71, "r²SCAN+rVV10": -0.84, "optB88-vdW": -0.69, "RPBE": -0.82, "range": "0.15 eV, 20% of their mean size (0.15 eV without RPBE)", "signs": "agree"}, "rates": {"about": "By transition-state theory, at kT/h over the highest in free energy of the top and the two sides, with no tunnelling, diffusion or count of equivalent paths. Where two fragments meet, a constant is per site, and is to be multiplied by both coverages. The adsorbate's atoms vibrate harmonically on a rigid slab, with imaginary modes and those under 50 cm⁻¹ raised to that, which understates the entropy of what is loosely bound.", "°C": [200, 300, 400], "forward": {"rev-vdW-DF2_zero_point_change_to_the_top_eV": -0.07, "rev-vdW-DF2_prefactor_over_the_top_at_300_°C_per_s": "5.6e+12", "log10_rate_constant_per_s": {"rev-vdW-DF2": [9.0, 9.7, 10.2], "r²SCAN+rVV10": [9.7, 10.2, 10.6], "optB88-vdW": [9.0, 9.6, 10.1], "RPBE": [10.6, 11.0, 11.3], "range": [1.6, 1.4, 1.2], "range_without_RPBE": [0.7, 0.6, 0.5]}}, "backward": {"rev-vdW-DF2_zero_point_change_to_the_top_eV": -0.02, "rev-vdW-DF2_prefactor_over_the_top_at_300_°C_per_s": "8.4e+12", "log10_rate_constant_per_s": {"rev-vdW-DF2": [1.2, 3.3, 4.7], "r²SCAN+rVV10": [0.4, 2.6, 4.2], "optB88-vdW": [1.3, 3.4, 4.8], "RPBE": [1.5, 3.5, 4.9], "range": [1.1, 0.9, 0.7], "range_without_RPBE": [0.9, 0.8, 0.6]}}}, "in_rev-vdW-DF2": {"apart": {"BHBr*": "B to 3 Mo; H to 1 Mo; Br to 2 Mo", "BBr*": "B to 4 Mo; Br to 1 Mo", "H*": "H to 2 Mo"}, "along_the_path": {"before": {"eV_against_the_top_on_the_structures_mesh": -0.37, "parting_B1–H2_Å": 1.26, "bonded": "B to 4 Mo; H to 1 Mo; Br to 1 Mo"}, "top": {"eV_against_the_top_on_the_structures_mesh": 0.0, "parting_B1–H2_Å": 1.84, "bonded": "B to 3 Mo; H to 2 Mo; Br to 1 Mo"}, "after": {"eV_against_the_top_on_the_structures_mesh": -0.1, "parting_B1–H2_Å": 2.59, "bonded": "B to 3 Mo; H to 2 Mo; Br to 1 Mo"}}, "at_the_top": {"bonds_to_the_slab_Å": {"B1–Mo(s)": [2.13, 2.21, 2.37], "H2–Mo(s)": [1.86, 2.02], "Br3–Mo(s)": [2.86]}, "own_bonds_Å": {"B1–Br3": 2.0}, "bader_charge_e": -0.94, "bader_charges_e": {"B1": -0.06, "H2": -0.37, "Br3": -0.51}, "work_function_eV": {"clean": 4.45, "with_it": 4.55}, "d_band_centre_of_the_bonded_atoms_when_clean_eV": -0.18, "largest_move_of_a_slab_atom_Å": 0.11, "wavenumbers_cm-1": "518i 43 58 148 249 430 670 906 1404", "structure_Å": "B1 0.00 0.00 1.00; H2 0.72 1.63 1.43; Br3 -1.66 0.06 2.11; Mo(s) -1.35 0.34 -0.72; Mo(s) 0.71 -1.53 -0.66; Mo(s) 1.70 0.87 0.04; Mo(s) -0.26 2.77 0.07"}}, "run_times": ["a search for a fragment's poses with the learned potential PET-MAD (69 atoms): 146 s on 16 vCPUs (AMD EPYC).", "a search for a step's saddles with the learned potential PET-MAD (69 atoms): 1,202 s on 16 vCPUs (AMD EPYC).", "rev-vdW-DF2 search for a saddle and its ends in our DFT code, with the learned potential PET-MAD choosing the steps, 2 runs (69 atoms): 533 to 617 s each on 16 vCPUs (AMD EPYC).", "rev-vdW-DF2 relaxation of a slab in our DFT code (66 atoms): 29 s on 16 vCPUs (AMD EPYC).", "rev-vdW-DF2 single point on a slab in our DFT code, with a search for lower electronic states, 3 runs (66 to 69 atoms): 16 to 356 s each on 16 vCPUs (AMD EPYC).", "r²SCAN+rVV10 single point on a slab in our DFT code, with a search for lower electronic states, 2 runs (66 to 69 atoms): 117 to 487 s each on 16 vCPUs (AMD EPYC, Intel Xeon).", "optB88-vdW single point on a slab in our DFT code, with a search for lower electronic states, 2 runs (66 to 69 atoms): 36 to 55 s each on 16 vCPUs (AMD EPYC).", "RPBE single point on a slab in our DFT code, with a search for lower electronic states, 2 runs (66 to 69 atoms): 34 to 43 s each on 16 vCPUs (AMD EPYC).", "searches for saddles and their ends with a learned potential, and not DFT (69 atoms): 8 s on one shared H100.", "rev-vdW-DF2 force constants of an adsorbate by finite differences in our DFT code (69 atoms): 256 s on 16 vCPUs (AMD EPYC)."]}